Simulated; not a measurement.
{"material": "amorphous As₈Te₈₄Se₈", "nominal_atomic_percent": {"As": 8.0, "Se": 8.0, "Te": 84.0}, "how_its_cells_were_made": "A learned potential (a NEP) cooled 6 melts of about 100 atoms (starting temperature 1200 K) at 0.7 K/ps, under 0.3 GPa, and another, PET-MAD, annealed them. VASP, in r²SCAN+rVV10 without spin, then relaxed each glass's atoms and volume at 0 K. The melts were cooled under a load, which was chosen to bring six trial glasses near their measured densities. So fast a quench leaves more disorder than a real glass has, and the composition may really crystallise or unmix.", "cell": "Number 2 of 6. One cell's values scatter about the glass's.", "atoms_in_the_cell": {"As": 8, "Se": 8, "Te": 84}, "structure": {"method": "A learned potential's quench, last relaxed in r²SCAN+rVV10 by our DFT code.", "cubic_cell_side_angstrom": 15.297, "positions_angstrom": {"As": [[1.3, 11.95, 2.03], [2.34, 0.75, 12.61], [1.0, 4.72, 1.91], [7.31, 13.75, 1.37], [3.57, 12.16, 5.88], [6.79, 10.93, 6.22], [3.47, 2.62, 13.84], [8.51, 8.36, 2.16]], "Se": [[9.23, 3.77, 1.39], [3.41, 10.1, 4.59], [13.05, 1.36, 1.06], [6.07, 3.34, 2.59], [13.56, 8.27, 11.66], [9.05, 10.13, 5.84], [9.34, 13.84, 13.44], [0.56, 2.95, 3.53]], "Te": [[5.77, 8.97, 7.65], [13.53, 15.02, 10.05], [6.6, 13.1, 13.11], [2.94, 8.39, 12.83], [9.68, 14.75, 7.24], [13.93, 14.46, 12.78], [0.52, 6.79, 5.21], [15.21, 11.19, 10.6], [9.02, 10.43, 12.41], [4.6, 4.81, 1.08], [14.11, 6.18, 2.22], [10.08, 6.21, 5.07], [9.3, 0.56, 14.93], [10.43, 6.38, 11.93], [14.99, 2.5, 10.56], [4.4, 4.72, 5.95], [12.79, 11.51, 4.09], [4.51, 2.44, 4.41], [4.05, 10.8, 8.9], [5.91, 12.89, 9.41], [14.91, 8.61, 0.93], [9.17, 8.03, 8.71], [11.1, 8.23, 2.29], [15.07, 6.94, 10.02], [13.14, 4.4, 6.14], [5.71, 9.11, 12.22], [9.95, 3.08, 3.91], [0.06, 10.37, 3.73], [13.17, 14.41, 2.35], [0.91, 14.36, 3.05], [9.17, 11.91, 1.94], [3.19, 0.44, 7.56], [3.28, 2.61, 9.37], [11.46, 4.31, 0.33], [8.05, 7.16, 15.14], [9.86, 0.31, 3.47], [9.64, 12.34, 4.65], [15.18, 11.8, 15.09], [5.43, 7.51, 0.98], [15.26, 7.6, 13.61], [12.59, 12.3, 10.24], [2.75, 5.53, 11.37], [2.18, 6.68, 7.44], [5.09, 12.27, 1.5], [6.07, 6.98, 10.49], [10.81, 1.41, 10.43], [5.58, 3.78, 8.29], [12.59, 15.19, 6.8], [12.44, 9.12, 6.4], [6.49, 10.45, 15.15], [1.7, 4.57, 13.76], [0.96, 12.12, 6.54], [12.48, 12.36, 0.52], [8.55, 4.45, 12.72], [2.92, 14.6, 14.7], [11.03, 2.64, 6.94], [7.6, 6.6, 3.92], [2.55, 1.78, 0.86], [5.87, 10.01, 3.91], [11.94, 7.78, 8.76], [12.55, 4.37, 11.42], [5.41, 4.96, 12.25], [13.3, 2.76, 3.37], [3.6, 14.07, 3.99], [7.16, 15.1, 3.59], [3.67, 12.58, 12.49], [6.76, 1.72, 14.27], [2.94, 10.75, 14.39], [11.43, 2.5, 13.24], [8.39, 3.08, 10.34], [9.48, 14.27, 9.94], [5.73, 14.72, 7.37], [1.41, 13.07, 9.19], [11.15, 7.29, 14.79], [9.21, 4.97, 7.42], [11.48, 10.01, 13.65], [9.25, 10.64, 9.69], [12.82, 11.92, 6.95], [2.63, 6.18, 3.36], [0.03, 3.26, 7.5], [0.05, 0.86, 6.2], [15.18, 1.59, 13.33], [1.01, 9.01, 8.58], [6.27, 0.36, 11.96]]}}, "density": {"method": "The volume that VASP's r²SCAN+rVV10 gave after the learned potential's quench.", "known_error": "It was about 4% under the measured density in 32 chalcogenide glasses and films.", "g_per_cm3": 5.54}, "thermal_conductivity": {"method": "Calculated by the harmonic theory of Allen and Feldman, in r²SCAN+rVV10 without spin, by our plane-wave PAW DFT code. That relaxed the cell's atoms again at its volume, to 0.003 eV/Å, and found its force constants by perturbation theory, at 300 eV and Γ. They were interpolated to 4×4×4 wavevectors. The long-ranged forces of the Born charges are left out in this cell, where the filled and empty levels at that k-point, which may be a defect's, lie within 0.5 eV, and the levels there are smeared by 0.05 eV. A mode's diffusivity sums its couplings to the others by the heat flux, and we gave that sum's delta function a Gaussian's standard deviation of 0.26 meV, which is four spacings of the lower half of the modes. The modes have Bose–Einstein statistics, and the structure is frozen at every temperature. Anharmonicity, the long free paths of sound waves, any electrons' heat and a film's interfaces are left out.", "known_error": "It usually reads low, and it failed its check on changes. For about 35 chalcogenide glasses and films at room temperature, it gave a median of about 0.75 of the measured value, and 0.6 to 1.15 for eight in ten. Most bulk selenides read about 0.7, as did Ge₂Sb₂Te₅, the best-measured film, while one laboratory's films and two Te-rich glasses mostly read high. It followed the changes among bulk Ge–Ga–Se glasses, but among like tellurides it did worse than assuming none. Other temperatures are unchecked, and many such glasses soften or crystallise below 600 K.", "cautions": ["Some of these results are doubtful; see the notes after them."], "at_300_k_w_per_m_k": 0.137, "along_x_y_and_z_at_300_k_w_per_m_k": [0.133, 0.144, 0.133], "by_temperature_w_per_m_k": {"100 K": 0.131, "150 K": 0.134, "200 K": 0.136, "250 K": 0.136, "300 K": 0.137, "400 K": 0.137, "500 K": 0.137, "600 K": 0.137}, "notes_on_the_results": {"cautions": ["In this cell, some interpolated modes away from Γ are imaginary, and are left out."]}}, "run_times": ["r²SCAN+rVV10 relaxation, perturbation theory and Allen–Feldman sums in our DFT code (100 atoms): 4,204 s on 16 vCPUs (AMD EPYC)."]}